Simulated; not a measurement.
{"formula": "YAgSi", "space_group": "P-62m", "property": "vacancy", "of": {"defect": "Ag vacancy", "charge": 0}, "method": {"name": "r²SCAN supercell, relaxed in a fixed cell", "program": "dft", "known_error": "In 25 pure metals the vacancy's energy was 0.3 eV from the measured one on average and up to 1.1 eV off; no alloy or metallic compound was checked, and of magnetic compounds only two oxides, whose O vacancies were 0.3 and 0.9 eV too high."}, "notes": ["It is in a supercell of 54 atoms that repeats every 10.9 Å.", "In the compound the chemical potential of Ag is at most its element's, and wherever it is lower, the vacancy costs less by as much."], "structure": {"cell": {"a": 7.041, "c": 4.191}, "sites": [["Y", "3f", 0.4173, 0, 0], ["Ag", "3g", 0.7503, 0, 0.5], ["Si", "1a", 0, 0, 0], ["Si", "2d", "1/3", "2/3", 0.5]], "relaxed_in": "r²SCAN", "starting_structure": "a calculated one from the Materials Project"}, "values": {"formation_energy_with_its_atom_put_in_its_element_eV": 1.42, "the_same_with_no_atom_moved_eV": 1.5, "element_as": "fcc Ag (space group Fm-3m)", "change_of_net_moment_muB": 0.0}, "ground_state": {"method": "r²SCAN", "program": "dft", "energy_above_hull_meV_per_atom": 0, "magnetic_order": "none"}, "notes_on_the_results": {"notes": ["Relaxing moves the nearest atoms: 4 Si by 0.03 Å outwards on average; 2 Ag by 0.02 Å inwards; 2 Y by 0.09 Å inwards.", "A learned potential (PET-OMat) gave DFT its first guess, and found no other low minimum by pushing the atoms around this vacancy."]}, "run_times": {"this_property": ["The learned potential PET-OMat, relaxations of a supercell with a vacancy (53 atoms, 1 defect position): 20 s on 16 vCPUs (Intel Xeon).", "r²SCAN relaxation in a fixed cell, 2 runs (3×3×3 k-mesh, 4 steps): 46 s (53 atoms) and 57 s (54 atoms) on 16 vCPUs (AMD EPYC).", "r²SCAN single point, 5 runs: from 29 s (53 atoms, 3×3×3 k-mesh) to 2.8 min (53 atoms, 175 k-points) on 16 vCPUs (AMD EPYC), summing to 7.6 min.", "r²SCAN single point (9 atoms, 162 k-points): 11 s on 4 vCPUs (AMD EPYC).", "Together these used 2.6 vCPU-hours.", "Its runs, timed or not, include those on the perfect crystal, but not any shared ones behind its element's energy."]}}